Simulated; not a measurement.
{"series": "Wet etching by HCl, with 3 further water molecules: MH₂ with two M′H₃ groups, one of which leaves", "what_changes": "the elements M and M′", "about": "These values are gathered from the members' own records, and the series may have further members that aren't given here. A pair of members is compared in the methods that have both. The methods disagree on it if two put it in opposite orders, each by more than any stated margin, and it's otherwise too close to tell if one is within that margin. Signs are counted likewise. A percentage is null where the mean size is within the margin. Agreement between methods doesn't show that they're right.", "quantities": [{"quantity": "the free-energy barrier at 25 °C, in kJ/mol, as the largest rise from the separate reactants, their complex or an intermediate", "methods_and_checks": ["Each cluster is a free molecule, whose name gives the bond that breaks after a dash, or as atoms 1 and 2 of its SMILES, and one step's rate isn't a film's etch rate. The functionals' values are def2-TZVPD single points by PySCF 2.15.1, in SMD water unless another continuum is named, on B3LYP-D4's structures, which a learned potential proposed, and with B3LYP-D4's vibrations. Any CCSD(T) is Psi4 1.11's DLPNO, with MP2's correction to the basis limit and ωB97M-V's solvation. The separate reactants are the cluster alone, and the etchant with its waters, each at 1 mol/L but for water, which is pure. Every method's barrier is along the path whose top is the lowest found by ωB97M-V, though it may start from a minimum beside that path, and every method's highest free energy is on that same path, which needn't be the lowest by the other methods. These calculations missed their check against measurements. ωB97M-V's barriers are 13 kJ/mol (17%) off on average for molecules in water, and order 49 of 53 clearly different pairs rightly, but its differences are about as far off as the measured ones are large. Against films' etch rates it's 27 kJ/mol (30%) off for Si, Ge and their compounds, and 44 (54%) too low for metals' oxides. It orders only 24 of 35 clear pairs of films rightly, and wrongly makes nitride faster than silica in dilute HF, and Ge slower than Si in H₂O₂.", "The etchant's parts start together, and the cost of bringing them together from a dilute bath is left out."], "members": [{"member": "SiH₂(SiH₃)–SiH₃", "note": "Direct. Its zero leaves out the coming together of Cl⁻ and H₃O⁺ from a dilute bath, whose free energy is +22 kJ/mol by ωB97M-V at 1 mol/L, from three waters round each.", "ωB97M-V": 126.4, "PBE0-D3(BJ)": 130.8, "r²SCAN-D4": 133.0, "LC-ωPBE-D3(BJ)": 135.0, "CCSD(T)": 135.2, "ωB97M-V in C-PCM": 131.1}, {"member": "SiH₂(GeH₃)–GeH₃", "note": "Direct. Its zero leaves out the coming together of Cl⁻ and H₃O⁺ from a dilute bath, whose free energy is +22 kJ/mol by ωB97M-V at 1 mol/L, from three waters round each. Its record lists a doubt.", "ωB97M-V": 111.2, "PBE0-D3(BJ)": 118.2, "r²SCAN-D4": 118.8, "LC-ωPBE-D3(BJ)": 123.1, "ωB97M-V in C-PCM": 121.3}, {"member": "GeH₂(SiH₃)–SiH₃", "note": "Direct. Its zero leaves out the coming together of Cl⁻ and H₃O⁺ from a dilute bath, whose free energy is +22 kJ/mol by ωB97M-V at 1 mol/L, from three waters round each.", "ωB97M-V": 152.5, "PBE0-D3(BJ)": 151.7, "r²SCAN-D4": 154.5, "LC-ωPBE-D3(BJ)": 159.1, "ωB97M-V in C-PCM": 162.2}, {"member": "GeH₂(GeH₃)–GeH₃", "note": "Direct. Its zero leaves out the coming together of Cl⁻ and H₃O⁺ from a dilute bath, whose free energy is +22 kJ/mol by ωB97M-V at 1 mol/L, from three waters round each.", "ωB97M-V": 141.7, "PBE0-D3(BJ)": 143.9, "r²SCAN-D4": 143.5, "LC-ωPBE-D3(BJ)": 150.2, "ωB97M-V in C-PCM": 152.2}], "agreement": {"margin": 4.0, "all methods": {"on_each_member's_sign": {"agree": 4, "disagree": 0}, "on_each_pair's_order": {"agree": 6, "disagree": 0}}, "PBE0-D3(BJ) against ωB97M-V": {"on_each_member's_sign": {"agree": 4, "disagree": 0}, "on_each_pair's_order": {"agree": 6, "disagree": 0}, "mean_difference": 3.2, "mean_absolute_difference_as_percent_of_the_mean_size": 2.7, "mean_absolute_difference_in_changes_between_members_as_percent_of_their_mean_size": 18.4}, "r²SCAN-D4 against ωB97M-V": {"on_each_member's_sign": {"agree": 4, "disagree": 0}, "on_each_pair's_order": {"agree": 6, "disagree": 0}, "mean_difference": 4.5, "mean_absolute_difference_as_percent_of_the_mean_size": 3.4, "mean_absolute_difference_in_changes_between_members_as_percent_of_their_mean_size": 15.8}, "LC-ωPBE-D3(BJ) against ωB97M-V": {"on_each_member's_sign": {"agree": 4, "disagree": 0}, "on_each_pair's_order": {"agree": 6, "disagree": 0}, "mean_difference": 8.9, "mean_absolute_difference_as_percent_of_the_mean_size": 6.7, "mean_absolute_difference_in_changes_between_members_as_percent_of_their_mean_size": 11.5}, "ωB97M-V in C-PCM against ωB97M-V": {"on_each_member's_sign": {"agree": 4, "disagree": 0}, "on_each_pair's_order": {"agree": 6, "disagree": 0}, "mean_difference": 8.75, "mean_absolute_difference_as_percent_of_the_mean_size": 6.6, "mean_absolute_difference_in_changes_between_members_as_percent_of_their_mean_size": 12.8}}}, {"quantity": "the path's highest free energy above the separate reactants at 25 °C, in kJ/mol", "methods_and_checks": ["Each cluster is a free molecule, whose name gives the bond that breaks after a dash, or as atoms 1 and 2 of its SMILES, and one step's rate isn't a film's etch rate. The functionals' values are def2-TZVPD single points by PySCF 2.15.1, in SMD water unless another continuum is named, on B3LYP-D4's structures, which a learned potential proposed, and with B3LYP-D4's vibrations. Any CCSD(T) is Psi4 1.11's DLPNO, with MP2's correction to the basis limit and ωB97M-V's solvation. The separate reactants are the cluster alone, and the etchant with its waters, each at 1 mol/L but for water, which is pure. Every method's barrier is along the path whose top is the lowest found by ωB97M-V, though it may start from a minimum beside that path, and every method's highest free energy is on that same path, which needn't be the lowest by the other methods. These calculations missed their check against measurements. ωB97M-V's barriers are 13 kJ/mol (17%) off on average for molecules in water, and order 49 of 53 clearly different pairs rightly, but its differences are about as far off as the measured ones are large. Against films' etch rates it's 27 kJ/mol (30%) off for Si, Ge and their compounds, and 44 (54%) too low for metals' oxides. It orders only 24 of 35 clear pairs of films rightly, and wrongly makes nitride faster than silica in dilute HF, and Ge slower than Si in H₂O₂.", "The etchant's parts start together, and the cost of bringing them together from a dilute bath is left out."], "members": [{"member": "SiH₂(SiH₃)–SiH₃", "ωB97M-V": 126.4, "PBE0-D3(BJ)": 130.8, "r²SCAN-D4": 133.0, "LC-ωPBE-D3(BJ)": 135.0, "CCSD(T)": 135.2, "ωB97M-V in C-PCM": 131.1}, {"member": "SiH₂(GeH₃)–GeH₃", "ωB97M-V": 111.2, "PBE0-D3(BJ)": 118.2, "r²SCAN-D4": 118.8, "LC-ωPBE-D3(BJ)": 123.1, "ωB97M-V in C-PCM": 121.3}, {"member": "GeH₂(SiH₃)–SiH₃", "ωB97M-V": 152.5, "PBE0-D3(BJ)": 151.7, "r²SCAN-D4": 154.5, "LC-ωPBE-D3(BJ)": 159.1, "ωB97M-V in C-PCM": 162.2}, {"member": "GeH₂(GeH₃)–GeH₃", "ωB97M-V": 141.7, "PBE0-D3(BJ)": 143.9, "r²SCAN-D4": 143.5, "LC-ωPBE-D3(BJ)": 150.2, "ωB97M-V in C-PCM": 152.2}], "agreement": {"margin": 4.0, "all methods": {"on_each_member's_sign": {"agree": 4, "disagree": 0}, "on_each_pair's_order": {"agree": 6, "disagree": 0}}, "PBE0-D3(BJ) against ωB97M-V": {"on_each_member's_sign": {"agree": 4, "disagree": 0}, "on_each_pair's_order": {"agree": 6, "disagree": 0}, "mean_difference": 3.2, "mean_absolute_difference_as_percent_of_the_mean_size": 2.7, "mean_absolute_difference_in_changes_between_members_as_percent_of_their_mean_size": 18.4}, "r²SCAN-D4 against ωB97M-V": {"on_each_member's_sign": {"agree": 4, "disagree": 0}, "on_each_pair's_order": {"agree": 6, "disagree": 0}, "mean_difference": 4.5, "mean_absolute_difference_as_percent_of_the_mean_size": 3.4, "mean_absolute_difference_in_changes_between_members_as_percent_of_their_mean_size": 15.8}, "LC-ωPBE-D3(BJ) against ωB97M-V": {"on_each_member's_sign": {"agree": 4, "disagree": 0}, "on_each_pair's_order": {"agree": 6, "disagree": 0}, "mean_difference": 8.9, "mean_absolute_difference_as_percent_of_the_mean_size": 6.7, "mean_absolute_difference_in_changes_between_members_as_percent_of_their_mean_size": 11.5}, "ωB97M-V in C-PCM against ωB97M-V": {"on_each_member's_sign": {"agree": 4, "disagree": 0}, "on_each_pair's_order": {"agree": 6, "disagree": 0}, "mean_difference": 8.75, "mean_absolute_difference_as_percent_of_the_mean_size": 6.6, "mean_absolute_difference_in_changes_between_members_as_percent_of_their_mean_size": 12.8}}}, {"quantity": "the free energy of the whole reaction with the neutral reagent, between separate molecules with no explicit water at 25 °C, in kJ/mol", "methods_and_checks": ["Each cluster is a free molecule, whose name gives the bond that breaks after a dash, or as atoms 1 and 2 of its SMILES, and one step's rate isn't a film's etch rate. The functionals' values are def2-TZVPD single points by PySCF 2.15.1, in SMD water unless another continuum is named, on B3LYP-D4's structures, which a learned potential proposed, and with B3LYP-D4's vibrations. Any CCSD(T) is Psi4 1.11's DLPNO, with MP2's correction to the basis limit and ωB97M-V's solvation. The separate reactants are the cluster alone, and the etchant with its waters, each at 1 mol/L but for water, which is pure.", "Against eight measured equilibria, ωB97M-V's net reactions are 28 kJ/mol (109%) too favourable for the four in which HF replaces a borate's OH, and 6 (47%) off on average for the rest."], "members": [{"member": "SiH₂(SiH₃)–SiH₃", "ωB97M-V": -83.7, "PBE0-D3(BJ)": -67.8, "r²SCAN-D4": -74.9, "LC-ωPBE-D3(BJ)": -70.9, "CCSD(T)": -78.4, "ωB97M-V in C-PCM": -81.5}, {"member": "SiH₂(GeH₃)–GeH₃", "ωB97M-V": -70.3, "PBE0-D3(BJ)": -58.9, "r²SCAN-D4": -64.9, "LC-ωPBE-D3(BJ)": -62.7, "CCSD(T)": -66.2, "ωB97M-V in C-PCM": -66.9}, {"member": "GeH₂(SiH₃)–SiH₃", "ωB97M-V": -57.5, "PBE0-D3(BJ)": -46.0, "r²SCAN-D4": -50.9, "LC-ωPBE-D3(BJ)": -46.6, "CCSD(T)": -50.8, "ωB97M-V in C-PCM": -52.3}, {"member": "GeH₂(GeH₃)–GeH₃", "ωB97M-V": -45.0, "PBE0-D3(BJ)": -36.9, "r²SCAN-D4": -41.3, "LC-ωPBE-D3(BJ)": -38.8, "CCSD(T)": -39.1, "ωB97M-V in C-PCM": -38.0}], "agreement": {"margin": 4.0, "all methods": {"on_each_member's_sign": {"agree": 4, "disagree": 0}, "on_each_pair's_order": {"agree": 6, "disagree": 0}}, "PBE0-D3(BJ) against ωB97M-V": {"on_each_member's_sign": {"agree": 4, "disagree": 0}, "on_each_pair's_order": {"agree": 6, "disagree": 0}, "mean_difference": 11.7, "mean_absolute_difference_as_percent_of_the_mean_size": 18.3, "mean_absolute_difference_in_changes_between_members_as_percent_of_their_mean_size": 18.2}, "r²SCAN-D4 against ωB97M-V": {"on_each_member's_sign": {"agree": 4, "disagree": 0}, "on_each_pair's_order": {"agree": 6, "disagree": 0}, "mean_difference": 6.12, "mean_absolute_difference_as_percent_of_the_mean_size": 9.6, "mean_absolute_difference_in_changes_between_members_as_percent_of_their_mean_size": 12.8}, "LC-ωPBE-D3(BJ) against ωB97M-V": {"on_each_member's_sign": {"agree": 4, "disagree": 0}, "on_each_pair's_order": {"agree": 6, "disagree": 0}, "mean_difference": 9.37, "mean_absolute_difference_as_percent_of_the_mean_size": 14.6, "mean_absolute_difference_in_changes_between_members_as_percent_of_their_mean_size": 17.9}, "CCSD(T) against ωB97M-V": {"on_each_member's_sign": {"agree": 4, "disagree": 0}, "on_each_pair's_order": {"agree": 6, "disagree": 0}, "mean_difference": 5.5, "mean_absolute_difference_as_percent_of_the_mean_size": 8.6, "mean_absolute_difference_in_changes_between_members_as_percent_of_their_mean_size": 6.5}, "ωB97M-V in C-PCM against ωB97M-V": {"on_each_member's_sign": {"agree": 4, "disagree": 0}, "on_each_pair's_order": {"agree": 6, "disagree": 0}, "mean_difference": 4.45, "mean_absolute_difference_as_percent_of_the_mean_size": 6.9, "mean_absolute_difference_in_changes_between_members_as_percent_of_their_mean_size": 12.6}}}]}